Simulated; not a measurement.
{"series": "dissociative adsorption, as the crystal changes (reaction: SiH₂Cl₂(g) → SiH₂Cl* + Cl*; face: (111)-2×2 with adatoms; cover of the other sites: none; site: an adatom and the nearest rest atom)", "what_changes": "the crystal", "about": "These values are gathered from the members' own records, and the series may have further members that aren't given here. A pair of members is compared in the methods that have both. The methods disagree on it if two put it in opposite orders, each by more than any stated margin, and it's otherwise too close to tell if one is within that margin. Signs are counted likewise. A percentage is null where the mean size is within the margin. Agreement between methods doesn't show that they're right.", "quantities": [{"quantity": "the barrier from the lowest earlier minimum on the surface to the saddle, in eV", "methods_and_checks": ["Plane-wave PAW DFT on slabs in the DFT code, with no zero-point terms. A learned potential proposed the structures, r²SCAN+rVV10 converged them, and any other method is a single point on those. This sort of step missed our check against measurements. Against 3 measured activation energies of hydrides' and HCl's sticking on Si(001) and Ge(001), with zero-point terms added and the lowest of our mechanisms for each, r²SCAN+rVV10 was off by 0.33 eV on average (98% of their mean size), and too low in each. On the same structures the error was 0.26 eV (77%) in HSE06-D3(BJ), 0.21 eV (62%) in rev-vdW-DF2, 0.19 eV (57%) in RPBE. An apparent activation energy of sticking is only a rough measure of the saddle's energy from the gas. RPBE has no dispersion term, so can put a state that dispersion binds, as it does a large adsorbed molecule, far too high. The methods' agreement is therefore also counted without it."], "members": [{"member": "Ge, at an adatom and the nearest rest atom (bare Ge and bare Ge)", "r²SCAN+rVV10": 0.46, "HSE06-D3(BJ)": 0.46, "rev-vdW-DF2": 0.53, "RPBE": 0.64}, {"member": "Si, at an adatom and the nearest rest atom (bare Si and bare Si)", "r²SCAN+rVV10": 0.28, "HSE06-D3(BJ)": 0.26, "rev-vdW-DF2": 0.26, "RPBE": 0.46}], "agreement": {"margin": 0.03, "all methods but RPBE": {"on_each_member's_sign": {"agree": 2, "disagree": 0}, "on_each_pair's_order": {"agree": 1, "disagree": 0}}, "all methods": {"on_each_member's_sign": {"agree": 2, "disagree": 0}, "on_each_pair's_order": {"agree": 1, "disagree": 0}}, "HSE06-D3(BJ) against r²SCAN+rVV10": {"on_each_member's_sign": {"agree": 2, "disagree": 0}, "on_each_pair's_order": {"agree": 1, "disagree": 0}, "mean_difference": -0.01, "mean_absolute_difference_as_percent_of_the_mean_size": 2.7, "mean_absolute_difference_in_changes_between_members_as_percent_of_their_mean_size": 11.1}, "rev-vdW-DF2 against r²SCAN+rVV10": {"on_each_member's_sign": {"agree": 2, "disagree": 0}, "on_each_pair's_order": {"agree": 1, "disagree": 0}, "mean_difference": 0.025, "mean_absolute_difference_as_percent_of_the_mean_size": 12.2, "mean_absolute_difference_in_changes_between_members_as_percent_of_their_mean_size": 50.0}, "RPBE against r²SCAN+rVV10": {"on_each_member's_sign": {"agree": 2, "disagree": 0}, "on_each_pair's_order": {"agree": 1, "disagree": 0}, "mean_difference": 0.18, "mean_absolute_difference_as_percent_of_the_mean_size": 48.6, "mean_absolute_difference_in_changes_between_members_as_percent_of_their_mean_size": 0.0}}}, {"quantity": "the largest rise on the whole way from the reactants to the products, any desorption included, in eV", "methods_and_checks": ["Plane-wave PAW DFT on slabs in the DFT code, with no zero-point terms. A learned potential proposed the structures, r²SCAN+rVV10 converged them, and any other method is a single point on those. This sort of step missed our check against measurements. Against 3 measured activation energies of hydrides' and HCl's sticking on Si(001) and Ge(001), with zero-point terms added and the lowest of our mechanisms for each, r²SCAN+rVV10 was off by 0.33 eV on average (98% of their mean size), and too low in each. On the same structures the error was 0.26 eV (77%) in HSE06-D3(BJ), 0.21 eV (62%) in rev-vdW-DF2, 0.19 eV (57%) in RPBE. An apparent activation energy of sticking is only a rough measure of the saddle's energy from the gas. RPBE has no dispersion term, so can put a state that dispersion binds, as it does a large adsorbed molecule, far too high. The methods' agreement is therefore also counted without it."], "members": [{"member": "Ge, at an adatom and the nearest rest atom (bare Ge and bare Ge)", "r²SCAN+rVV10": 0.46, "HSE06-D3(BJ)": 0.46, "rev-vdW-DF2": 0.53, "RPBE": 0.83}, {"member": "Si, at an adatom and the nearest rest atom (bare Si and bare Si)", "r²SCAN+rVV10": 0.28, "HSE06-D3(BJ)": 0.26, "rev-vdW-DF2": 0.26, "RPBE": 0.64}], "agreement": {"margin": 0.03, "all methods but RPBE": {"on_each_member's_sign": {"agree": 2, "disagree": 0}, "on_each_pair's_order": {"agree": 1, "disagree": 0}}, "all methods": {"on_each_member's_sign": {"agree": 2, "disagree": 0}, "on_each_pair's_order": {"agree": 1, "disagree": 0}}, "HSE06-D3(BJ) against r²SCAN+rVV10": {"on_each_member's_sign": {"agree": 2, "disagree": 0}, "on_each_pair's_order": {"agree": 1, "disagree": 0}, "mean_difference": -0.01, "mean_absolute_difference_as_percent_of_the_mean_size": 2.7, "mean_absolute_difference_in_changes_between_members_as_percent_of_their_mean_size": 11.1}, "rev-vdW-DF2 against r²SCAN+rVV10": {"on_each_member's_sign": {"agree": 2, "disagree": 0}, "on_each_pair's_order": {"agree": 1, "disagree": 0}, "mean_difference": 0.025, "mean_absolute_difference_as_percent_of_the_mean_size": 12.2, "mean_absolute_difference_in_changes_between_members_as_percent_of_their_mean_size": 50.0}, "RPBE against r²SCAN+rVV10": {"on_each_member's_sign": {"agree": 2, "disagree": 0}, "on_each_pair's_order": {"agree": 1, "disagree": 0}, "mean_difference": 0.365, "mean_absolute_difference_as_percent_of_the_mean_size": 98.6, "mean_absolute_difference_in_changes_between_members_as_percent_of_their_mean_size": 5.6}}}, {"quantity": "the saddle's energy from the gas, in eV", "methods_and_checks": ["Plane-wave PAW DFT on slabs in the DFT code, with no zero-point terms. A learned potential proposed the structures, r²SCAN+rVV10 converged them, and any other method is a single point on those. This sort of step missed our check against measurements. Against 3 measured activation energies of hydrides' and HCl's sticking on Si(001) and Ge(001), with zero-point terms added and the lowest of our mechanisms for each, r²SCAN+rVV10 was off by 0.33 eV on average (98% of their mean size), and too low in each. On the same structures the error was 0.26 eV (77%) in HSE06-D3(BJ), 0.21 eV (62%) in rev-vdW-DF2, 0.19 eV (57%) in RPBE. An apparent activation energy of sticking is only a rough measure of the saddle's energy from the gas. RPBE has no dispersion term, so can put a state that dispersion binds, as it does a large adsorbed molecule, far too high. The methods' agreement is therefore also counted without it."], "members": [{"member": "Ge, at an adatom and the nearest rest atom (bare Ge and bare Ge)", "r²SCAN+rVV10": 0.08, "HSE06-D3(BJ)": -0.11, "rev-vdW-DF2": 0.17, "RPBE": 0.83}, {"member": "Si, at an adatom and the nearest rest atom (bare Si and bare Si)", "r²SCAN+rVV10": -0.09, "HSE06-D3(BJ)": -0.26, "rev-vdW-DF2": -0.12, "RPBE": 0.64}], "agreement": {"margin": 0.03, "all methods but RPBE": {"on_each_member's_sign": {"agree": 1, "disagree": 1}, "on_each_pair's_order": {"agree": 1, "disagree": 0}}, "all methods": {"on_each_member's_sign": {"agree": 0, "disagree": 2}, "on_each_pair's_order": {"agree": 1, "disagree": 0}}, "HSE06-D3(BJ) against r²SCAN+rVV10": {"on_each_member's_sign": {"agree": 1, "disagree": 1}, "on_each_pair's_order": {"agree": 1, "disagree": 0}, "mean_difference": -0.18, "mean_absolute_difference_as_percent_of_the_mean_size": 211.8, "mean_absolute_difference_in_changes_between_members_as_percent_of_their_mean_size": 11.8}, "rev-vdW-DF2 against r²SCAN+rVV10": {"on_each_member's_sign": {"agree": 2, "disagree": 0}, "on_each_pair's_order": {"agree": 1, "disagree": 0}, "mean_difference": 0.03, "mean_absolute_difference_as_percent_of_the_mean_size": 70.6, "mean_absolute_difference_in_changes_between_members_as_percent_of_their_mean_size": 70.6}, "RPBE against r²SCAN+rVV10": {"on_each_member's_sign": {"agree": 1, "disagree": 1}, "on_each_pair's_order": {"agree": 1, "disagree": 0}, "mean_difference": 0.74, "mean_absolute_difference_as_percent_of_the_mean_size": 870.6, "mean_absolute_difference_in_changes_between_members_as_percent_of_their_mean_size": 11.8}}}, {"quantity": "the adsorption energy, in eV", "methods_and_checks": ["Plane-wave PAW DFT on slabs in the DFT code, with no zero-point terms. A learned potential proposed the structures, r²SCAN+rVV10 converged them, and any other method is a single point on those. This sort of step missed our check against measurements. Against 3 measured activation energies of hydrides' and HCl's sticking on Si(001) and Ge(001), with zero-point terms added and the lowest of our mechanisms for each, r²SCAN+rVV10 was off by 0.33 eV on average (98% of their mean size), and too low in each. On the same structures the error was 0.26 eV (77%) in HSE06-D3(BJ), 0.21 eV (62%) in rev-vdW-DF2, 0.19 eV (57%) in RPBE. An apparent activation energy of sticking is only a rough measure of the saddle's energy from the gas. RPBE has no dispersion term, so can put a state that dispersion binds, as it does a large adsorbed molecule, far too high. The methods' agreement is therefore also counted without it."], "members": [{"member": "Ge, at an adatom and the nearest rest atom (bare Ge and bare Ge)", "r²SCAN+rVV10": -0.38, "HSE06-D3(BJ)": -0.56, "rev-vdW-DF2": -0.37, "RPBE": 0.19}, {"member": "Si, at an adatom and the nearest rest atom (bare Si and bare Si)", "r²SCAN+rVV10": -0.37, "HSE06-D3(BJ)": -0.52, "rev-vdW-DF2": -0.38, "RPBE": 0.18}], "agreement": {"margin": 0.03, "all methods but RPBE": {"on_each_member's_sign": {"agree": 2, "disagree": 0}, "on_each_pair's_order": {"agree": 0, "disagree": 0, "too_close_to_tell": 1}}, "all methods": {"on_each_member's_sign": {"agree": 0, "disagree": 2}, "on_each_pair's_order": {"agree": 0, "disagree": 0, "too_close_to_tell": 1}}, "HSE06-D3(BJ) against r²SCAN+rVV10": {"on_each_member's_sign": {"agree": 2, "disagree": 0}, "on_each_pair's_order": {"agree": 0, "disagree": 0, "too_close_to_tell": 1}, "mean_difference": -0.165, "mean_absolute_difference_as_percent_of_the_mean_size": 44.0, "mean_absolute_difference_in_changes_between_members_as_percent_of_their_mean_size": null}, "rev-vdW-DF2 against r²SCAN+rVV10": {"on_each_member's_sign": {"agree": 2, "disagree": 0}, "on_each_pair's_order": {"agree": 0, "disagree": 0, "too_close_to_tell": 1}, "mean_difference": 0.0, "mean_absolute_difference_as_percent_of_the_mean_size": 2.7, "mean_absolute_difference_in_changes_between_members_as_percent_of_their_mean_size": null}, "RPBE against r²SCAN+rVV10": {"on_each_member's_sign": {"agree": 0, "disagree": 2}, "on_each_pair's_order": {"agree": 0, "disagree": 0, "too_close_to_tell": 1}, "mean_difference": 0.56, "mean_absolute_difference_as_percent_of_the_mean_size": 149.3, "mean_absolute_difference_in_changes_between_members_as_percent_of_their_mean_size": null}}}, {"quantity": "the reaction energy, in eV", "methods_and_checks": ["Plane-wave PAW DFT on slabs in the DFT code, with no zero-point terms. A learned potential proposed the structures, r²SCAN+rVV10 converged them, and any other method is a single point on those. This sort of step missed our check against measurements. Against 3 measured activation energies of hydrides' and HCl's sticking on Si(001) and Ge(001), with zero-point terms added and the lowest of our mechanisms for each, r²SCAN+rVV10 was off by 0.33 eV on average (98% of their mean size), and too low in each. On the same structures the error was 0.26 eV (77%) in HSE06-D3(BJ), 0.21 eV (62%) in rev-vdW-DF2, 0.19 eV (57%) in RPBE. An apparent activation energy of sticking is only a rough measure of the saddle's energy from the gas. RPBE has no dispersion term, so can put a state that dispersion binds, as it does a large adsorbed molecule, far too high. The methods' agreement is therefore also counted without it."], "members": [{"member": "Ge, at an adatom and the nearest rest atom (bare Ge and bare Ge)", "r²SCAN+rVV10": -1.02, "HSE06-D3(BJ)": -1.28, "rev-vdW-DF2": -0.77, "RPBE": -0.29}, {"member": "Si, at an adatom and the nearest rest atom (bare Si and bare Si)", "r²SCAN+rVV10": -2.11, "HSE06-D3(BJ)": -2.4, "rev-vdW-DF2": -1.94, "RPBE": -1.4}], "agreement": {"margin": 0.03, "all methods but RPBE": {"on_each_member's_sign": {"agree": 2, "disagree": 0}, "on_each_pair's_order": {"agree": 1, "disagree": 0}}, "all methods": {"on_each_member's_sign": {"agree": 2, "disagree": 0}, "on_each_pair's_order": {"agree": 1, "disagree": 0}}, "HSE06-D3(BJ) against r²SCAN+rVV10": {"on_each_member's_sign": {"agree": 2, "disagree": 0}, "on_each_pair's_order": {"agree": 1, "disagree": 0}, "mean_difference": -0.275, "mean_absolute_difference_as_percent_of_the_mean_size": 17.6, "mean_absolute_difference_in_changes_between_members_as_percent_of_their_mean_size": 2.8}, "rev-vdW-DF2 against r²SCAN+rVV10": {"on_each_member's_sign": {"agree": 2, "disagree": 0}, "on_each_pair's_order": {"agree": 1, "disagree": 0}, "mean_difference": 0.21, "mean_absolute_difference_as_percent_of_the_mean_size": 13.4, "mean_absolute_difference_in_changes_between_members_as_percent_of_their_mean_size": 7.3}, "RPBE against r²SCAN+rVV10": {"on_each_member's_sign": {"agree": 2, "disagree": 0}, "on_each_pair's_order": {"agree": 1, "disagree": 0}, "mean_difference": 0.72, "mean_absolute_difference_as_percent_of_the_mean_size": 46.0, "mean_absolute_difference_in_changes_between_members_as_percent_of_their_mean_size": 1.8}}}]}